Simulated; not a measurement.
{"formula": "BaSn2O3", "space_group": "Imma", "property": "lattice thermal conductivity", "of": {"temperature_K": 300}, "method": {"name": "harmonic phonons by finite displacements in r²SCAN", "program": "Our DFT code for the forces and phonopy 4.13 for the interpolation, with our own scripts for the force constants and sums", "known_error": "In our tests of r²SCAN, 11 of 136 crystals with a measured structure had an imaginary mode, and in 7 crystals whose lowest mode was at 20i to 73i cm⁻¹, VASP's lay within 9 cm⁻¹ of it."}, "notes": ["Wavevectors q are in the reciprocal axes of the conventional cell.", "The values leave out spin–orbit coupling."], "caution": "The crystal's structure or ground state is in some doubt; see the notes after the results.", "values": {"conductivity_W_per_m_K": null}, "structure": {"cell": {"a": 6.203, "b": 8.119, "c": 10.253}, "sites": [["Ba", "4e", 0, 0.25, 0.0459], ["Sn", "8h", 0, 0.0013, 0.6543], ["O", "4e", 0, 0.25, 0.3143], ["O", "8f", 0.2789, 0, 0]], "relaxed_in": "r²SCAN", "starting_structure": "a calculated one from the Open Quantum Materials Database"}, "ground_state": {"method": "r²SCAN", "program": "our DFT code", "energy_above_hull_meV_per_atom": 98, "magnetic_order": "none"}, "notes_on_the_results": {"notes": ["No conductivity was calculated, since the Boltzmann equation needs every phonon to be real.", "There are imaginary modes at 3 of the 5 wavevectors that were calculated. The lowest calculated mode is 93i cm⁻¹ at the zone-boundary point q = (0, 0, 1). It has 81% of its kinetic energy on O and 17% on Ba, and moves the atoms mostly along a. O moves furthest. So the crystal would distort at 0 K, unless zero-point motion prevents it. Heat can make such a structure stable, which harmonic phonons can't show.", "The remaining notes are on the crystal's structure and ground state.", "Another structure of this formula, one from OQMD in space group C2/c, lies 15 meV per atom below the crystal.", "At its size, the gap in r²SCAN is typically 20 to 40% too narrow, by our tests, and can be under half the real one."]}, "run_times": {"this_property": ["Our DFT code, r²SCAN single point (12 atoms, 256 k-points): 33 s on 4 vCPUs (AMD EPYC).", "Our DFT code, r²SCAN single point, 48 runs: from 18 s (12 atoms, 256 k-points) to 57 s (24 atoms, 128 k-points) on 16 vCPUs (AMD EPYC), summing to 30 min.", "Our DFT code, r²SCAN DFPT permittivity and Born charges with their ground state (12 atoms, 96 k-points, 9×9×9 k-mesh for the density and further k-points of its own for the field's response): 1.8 min on 16 vCPUs (AMD EPYC).", "phonopy, phonon spectrum and thermal properties from given force constants (12 atoms): 3 s on 4 vCPUs (AMD EPYC).", "phonopy, phonon density of states from given force constants (12 atoms): 2 s on 4 vCPUs (AMD EPYC).", "Together these used 8.5 vCPU-hours."]}}